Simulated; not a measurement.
{"formula": "Ca2MgMnSe4", "space_group": "P2/m", "property": "altermagnetism and spin splitting", "method": {"name": "r²SCAN", "program": "dft", "known_error": "Its classing of a given order agreed with a second analysis for all 137 antiferromagnets in our tests, so it is as sure as the calculated order and structure."}, "notes": ["These values belong to the calculated collinear order, which may well not be the real one, and another order would have others.", "In the calculated order, spins are parallel out to 6.97 Å, and opposed in all of the Mn–Mn pairs at 6.99 Å and in half at 8.06 Å. The real crystal's pattern can be another.", "The remaining notes are on the crystal's structure and ground state.", "r²SCAN can choose the wrong magnetic order, or give one to a crystal that really has none."], "caution": "The crystal's structure or ground state is in some doubt; see the notes after the results.", "structure": {"cell": {"a": 6.968, "b": 4.032, "c": 6.986, "beta": 109.55}, "sites": [["Ca", "1a", 0, 0, 0], ["Ca", "1f", 0, 0.5, 0.5], ["Mg", "1e", 0.5, 0.5, 0], ["Mn", "1g", 0.5, 0, 0.5], ["Se", "2m", 0.2706, 0, 0.7565], ["Se", "2n", 0.2716, 0.5, 0.2579]], "relaxed_in": "r²SCAN", "starting_structure": "a calculated one from the Alexandria database"}, "values": {"is_altermagnet": false, "largest_spin_moment_within_a_sphere_μB": 4.5}, "ground_state": {"method": "r²SCAN", "program": "dft", "energy_above_hull_meV_per_atom": 43, "magnetic_order": "antiferromagnetic"}, "notes_on_the_results": {"notes": ["It isn't an altermagnet, since a translation takes one spin's atoms to the other's, which makes the two spins' bands the same at every k-point. None of the orders that were searched is one.", "The remaining notes are on the crystal's structure and ground state.", "Without a U, the gap in r²SCAN of a compound with moments on an open d shell can be several times too narrow."]}}